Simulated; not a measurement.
{"formula": "(N2H6)(AsF3)F2", "space_group": "Ama2", "property": "orbital make-up of the electronic states", "method": {"name": "r²SCAN+rVV10, with Löwdin's projections of the states", "program": "our DFT code", "known_error": "In our tests on 61 crystals, our DFT code and VASP agreed within 0.05 eV on a centre and 1 point on a share nine times in ten, but another choice of orbitals often changes a share by 10 to 60% of itself, and typically moves a centre by 0.1 eV, or by 0.3 for an early metal's d and 0.7 for a metal's p."}, "notes": ["Our DFT code projects the states on free atoms' orbitals, made orthogonal by Löwdin's method, and our own script averages over energy, so counts and shares are approximate.", "A shell's centre is the mean energy of the middle 80% of its filled states, over all its element's atoms, and its marks are the means around their 10% and 90% points. Its count includes its share of the bonds, so a formally empty shell has one too.", "What a shell has below the lowest energy that is counted, as in the 2s bands of N, O and F, is left out, so its count can be short.", "Energies are from the valence-band top, and states are counted down to −12 eV, or −17 for As 4s. A shell may have gaps between its marks, so its centre is a mean and needn't be a level. Weight in a distant band can pull a mark far out, and the centre too.", "The shares of the highest filled and the lowest empty state are means over any states that are degenerate with them. Those within 0.3 eV can differ, since a flatter band nearby can outweigh that state.", "The rest of the states lies in shells that aren't named, such as most elements' outer s, or in no orbital, as between the atoms.", "The remaining notes are on the crystal's structure and ground state.", "In a crystal of molecules, the gap in r²SCAN+rVV10 was typically 35 to 45% narrower than by G₀W₀ in our tests."], "values": {"filled_shells": {"As 4s": {"electrons_per_atom": 1.6, "centre_eV": -5.94, "lower_mark_eV": -9.4, "upper_mark_eV": -0.2}, "As 4p": {"electrons_per_atom": 1.3, "centre_eV": -3.69, "lower_mark_eV": -5.4, "upper_mark_eV": -0.3}, "N 2p": {"electrons_per_atom": 3.8, "centre_eV": -6.06, "lower_mark_eV": -8.0, "upper_mark_eV": -1.5}, "H 1s": {"electrons_per_atom": 0.4, "centre_eV": -6.16, "lower_mark_eV": -8.0, "upper_mark_eV": -4.0}, "F 2p": {"electrons_per_atom": 5.6, "centre_eV": -2.47, "lower_mark_eV": -5.4, "upper_mark_eV": -0.7}}, "shares_within_0.3_eV_of_the_valence_band_top_percent": {"F 2p": 65, "As 4s": 20, "As 4p": 12, "N 2p": 2, "the rest": 1}, "shares_within_0.3_eV_of_the_conduction_band_bottom_percent": {"As 4p": 73, "F 2p": 15, "N 2p": 1, "the rest": 10}, "shares_of_the_highest_filled_state_percent": {"F 2p": 59, "As 4s": 25, "As 4p": 14, "N 2p": 1, "the rest": 1}, "shares_of_the_lowest_empty_state_percent": {"As 4p": 72, "F 2p": 14, "N 2p": 2, "the rest": 11}}, "structure": {"cell": {"a": 14.703, "b": 7.925, "c": 4.274}, "sites": [["As", "4b", 0.25, 0.2504, 0], ["N", "8c", 0.0489, 0.0046, 0.2285], ["H", "8c", 0.0675, 0.1328, 0.2291], ["H", "8c", 0.0714, 0.4415, 0.9327], ["H", "8c", 0.0726, 0.4415, 0.5265], ["F", "4b", 0.25, 0.4353, 0.7692], ["F", "8c", 0.0865, 0.3318, 0.2242], ["F", "8c", 0.1662, 0.1564, 0.7657]], "relaxed_in": "r²SCAN+rVV10", "starting_structure": "a measured one from the Crystallography Open Database"}, "ground_state": {"method": "r²SCAN+rVV10", "program": "our DFT code", "energy_above_hull_meV_per_atom": 90, "magnetic_order": "none"}, "notes_on_the_results": {"notes": ["The remaining notes are on the crystal's structure and ground state.", "Its volume ends 10% smaller than in the measured structure from which it began. The calculation leaves out thermal and zero-point expansion.", "The crystal's relaxation began in space group Pnn2 with 56 atoms in the primitive cell, and ended within 0.03 Å of the higher symmetry of space group Ama2."]}, "run_times": {"this_property": ["Our DFT code, r²SCAN+rVV10 single point with density of states (28 atoms, 147 k-points, 900-point k-mesh for the density of states): 81 s on 16 vCPUs (Intel Xeon)."]}}